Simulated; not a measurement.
{"formula": "AgCuMnCl6", "space_group": "P-31c", "property": "band gap", "method": {"name": "HSE06, without phonons or spin–orbit coupling", "program": "dft", "known_error": "In our tests on 44 magnetic insulators of 3d metals, HSE06 missed the measured gap, mostly an edge of absorption, by 0.7 eV on average, and was usually too wide."}, "notes": ["The least direct gap is taken within one spin.", "HSE06's band edges were sought on its k-mesh, at points where the ground state's bands lie at or near their edges, and where its own levels pointed to a narrower gap. So a place that symmetry doesn't fix is usually taken from those bands, and is only rough.", "HSE06 can hold up moments and open a false gap in a compound that is really a metal, as many with one d electron or a mixed valence are.", "Coordinates of k are in the reciprocal axes of the conventional cell.", "The remaining notes are on the crystal's structure and ground state.", "r²SCAN binds monovalent Cu in halides too weakly against divalent Cu and the metal, by 0.3 to 0.5 eV for each Cu atom in our tests against measurement. So it makes the real CuCl, CuBr and CuI unstable, and halides with less Cu too stable.", "r²SCAN+U can choose the wrong magnetic order, or give one to a crystal that really has none."], "caution": "The crystal's structure or ground state is in some doubt; see the notes after the results.", "structure": {"cell": {"a": 6.224, "c": 11.641}, "sites": [["Ag", "2b", 0, 0, 0], ["Cu", "2c", "1/3", "2/3", 0.25], ["Mn", "2d", "2/3", "1/3", 0.25], ["Cl", "12i", -0.0124, 0.345, 0.6325]], "relaxed_in": "r²SCAN+U (U = 1.7 eV on Mn)", "starting_structure": "a calculated one from the Alexandria database"}, "values": {"band_gap_eV": 0.13, "gap_type": "indirect", "valence_top_at": "Γ", "conduction_bottom_at": "near k = (0.2, 0.19, 0.48)", "least_direct_gap_eV": 0.26, "least_direct_gap_at": "near k = (0.22, 0.2, 0.48)", "sizes_of_the_largest_moments_within_atomic_spheres_μB": {"Mn": 4.42, "Cu": 0.76, "Ag": 0.12, "Cl": 0.12}}, "ground_state": {"method": "r²SCAN+U", "program": "dft", "energy_above_hull_meV_per_atom": 34, "band_gap_eV": 0.0, "magnetic_order": "ferrimagnetic"}, "notes_on_the_results": {"notes": ["Both edges belong to the majority spin.", "The remaining notes are on the crystal's structure and ground state.", "The crystal comes out as a metal with its U, which suits insulators: a U favours moments, and an order of charges or orbitals that would open a gap can be missed."]}, "run_times": {"this_property": ["HSE06 single point with band energies, 3 runs (18 atoms, 48 k-points, spin-polarised): from 4.0 min (bands at 10 k-points) to 5.1 min (bands at 19 k-points) on 16 vCPUs (Intel Xeon), summing to 13 min.", "HSE06 single point with band energies (18 atoms, 48 k-points, bands at 10 k-points, spin-polarised): 2.2 min on 32 vCPUs (Intel Xeon).", "PBEsol+U single point, 6 runs (18 atoms, 12 k-points, spin-polarised): 20 to 67 s each on 4 vCPUs (Intel Xeon), summing to 4.4 min.", "PBEsol+U search for the lowest filling of the orbitals (18 atoms, 12 k-points, spin-polarised, light settings): 3.4 min on 4 vCPUs (Intel Xeon).", "Together these used 5.2 vCPU-hours."]}}